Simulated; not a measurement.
{"formula": "BaAu2", "space_group": "P6/mmm", "property": "dilute substitutional solute", "of": {"solute": "Cu"}, "method": {"name": "r²SCAN supercell, relaxed in a fixed cell and corrected for its strain", "program": "dft", "known_error": "In pure non-magnetic metals, plain r²SCAN missed 22 measured heats of solution by 0.13 eV on average and up to 0.5, 32 changes of volume by 0.6 Å³ and up to 3.8, with transition metals' the worst, and 18 bindings with a vacancy by 0.07 eV and up to 0.2, and all three heats at saturation were 0.3 to 0.7 eV too high; no compound was checked."}, "notes": ["One atom of Cu took the place of one of Au or Ba in a supercell of 48 atoms that repeats every 9.7 Å, and the atoms were relaxed in the fixed cell. Each of two unlike sites was calculated.", "The values leave out spin–orbit coupling."], "caution": "Some of these results are doubtful; see the notes after them.", "structure": {"cell": {"a": 4.841, "c": 4.196}, "sites": [["Ba", "1a", 0, 0, 0], ["Au", "2d", "1/3", "2/3", 0.5]], "relaxed_in": "r²SCAN", "starting_structure": "a measured one from the Crystallography Open Database"}, "values": {"replaces": "Au", "heat_of_solution_from_its_element_eV": 0.12, "chemical_potential_of_the_replaced_atom_for_that_heat_from_its_element_eV": -0.87, "heat_of_solution_at_saturation_eV": 0.12, "change_of_volume_Å3_per_solute_atom": -6.8}, "ground_state": {"method": "r²SCAN", "program": "dft", "energy_above_hull_meV_per_atom": 0, "magnetic_order": "none"}, "notes_on_the_results": {"notes": ["Its heat of solution on Au is 0.12 eV, counted from fcc Cu (space group Fm-3m). That is for the growth of the host that favours the solute most, with a chemical potential, counted from the element at 0 K, of −0.87 eV for Au, in equilibrium with solid Ba₃Au₅ (structure by analogy). The heat would be 1.63 eV on Ba, in the growth that favours each. So those differences needn't be site preferences. The Cu prefers the site of Au to that of Ba by 2.94 eV where the host is grown poorest in Au, and the site of Au to that of Ba by 0.79 eV where it is poorest in Ba. None of the compounds of Cu that were calculated would form first in that growth, so the heat at saturation is the same. The higher the heat at saturation, the less dissolves.", "With the Cu on Au, relaxing moves the nearest atoms: 3 Au by 0.19 Å inwards. The Cu stays on the site, and as nearest neighbours has 3 Au at 2.60 Å. By the cell's stress and the host's bulk modulus, each atom of Cu would shrink the crystal by 6.8 Å³, or 24% of a mean atom's volume. The Cu has next to no moment.", "On Ba the Cu would change the volume by −19.1 Å³, ends 1.28 Å off the site, and has 6 Au at 2.61 to 2.75 Å.", "No site between the atoms was calculated. Each cell was relaxed again after the Cu had been pushed 0.3 Å off its place, so that no symmetry could hold it. That lowered the cell's energy by 0.69 eV for the lone Cu on Ba, and the results above are for that form. A lower form may still have been missed. Zero-point motion and the entropy of vibrations are left out."]}, "run_times": {"this_property": ["Choice of a supercell: 3 s on 16 vCPUs (Intel Xeon).", "r²SCAN single point, 3 runs (3 atoms, 2,304 k-points): 10 to 11 s each on 4 vCPUs, summing to 32 s.", "r²SCAN single point, 6 runs (48 atoms): from 32 s (18 k-points, spin-polarised) to 6.5 min (144 k-points) on 16 vCPUs (AMD EPYC), summing to 12 min.", "r²SCAN relaxation in a fixed cell, 7 runs (48 atoms, 18 k-points): from 29 s (5 steps) to 2.5 min (7 steps) on 16 vCPUs (AMD EPYC), summing to 8.0 min.", "Together these used 5.5 vCPU-hours.", "Its runs, timed or not, include those on the perfect crystal, but not any shared ones behind its elements' energies and its competing phases."]}}